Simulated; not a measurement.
{"formula": "LaZrFe2Ge2C", "space_group": "Cm", "property": "plasma frequency and Fermi velocity", "method": {"name": "r²SCAN", "program": "The DFT code and BoltzTraP2 26.3.1", "known_error": "In our tests on 28 metals, its plasma frequencies missed the measured ones by 13% in the median and were mostly too high, most of all in the magnets Fe and FeSn, at 1.7 and 2.6 times the measured."}, "notes": ["BoltzTraP2 interpolated the bands from 659 irreducible k-points. The sums over the Fermi surface are at 300 K, without spin–orbit coupling. The plasma frequency is Drude's, unscreened. All electrons are taken to have one mean free path λ, which isn't calculated. Correlations that make electrons heavier are left out.", "These are the figures of the magnetic order that is given, and can change much with that order.", "The remaining notes are on the crystal's structure and ground state.", "r²SCAN puts the magnetic metals Cr, Fe and Co too low in energy beside many of their compounds, so one that has been made can seem unstable, most of all where that element is among its competing phases.", "r²SCAN can give a metal moments that are too large, or that the real one lacks, and can choose the wrong order."], "structure": {"cell": {"a": 10.748, "b": 3.809, "c": 7.064, "beta": 125.67}, "sites": [["La", "2a", 0, 0, 0], ["Zr", "2a", 0.123, 0, 0.5691], ["Fe", "2a", 0.367, 0, 0.2183], ["Fe", "2a", 0.7679, 0, 0.369], ["Ge", "2a", 0.412, 0, 0.6058], ["Ge", "2a", 0.7073, 0, 0.9539], ["C", "2a", 0.5762, 0, 0.3311]], "relaxed_in": "r²SCAN", "starting_structure": "a calculated one from the Open Quantum Materials Database"}, "values": {"plasma_frequency_eV": 1.81, "rms_fermi_velocity_1e5_m_per_s": 2.29, "resistivity_times_mean_free_path_1e-16_ohm_m2": 37.6, "lowest_plasma_frequency_eV": 1.52, "highest_plasma_frequency_eV": 2.02, "resistivity_times_mean_free_path_along_best_axis_1e-16_ohm_m2": 33.1, "resistivity_times_mean_free_path_along_worst_axis_1e-16_ohm_m2": 46.5}, "ground_state": {"method": "r²SCAN", "program": "dft", "energy_above_hull_meV_per_atom": 188, "magnetic_order": "antiferromagnetic"}, "notes_on_the_results": {"notes": ["The plasma frequency is 2.02 eV along b, 1.85 at 14° from the normal to the ab plane and 1.52 at 14° from a, with a root mean square of 1.81. On their own k-mesh, these sums have 0.40 states per eV and atom at the Fermi level.", "The resistivity times λ is 33.1 × 10⁻¹⁶ Ω m² along b, 35.6 at 11° from the normal to the ab plane and 46.5 at 11° from a, with a harmonic mean of 37.6."]}, "run_times": {"this_property": ["r²SCAN single point with band energies, 5 runs (14 atoms, 480 k-points, spin-polarised): from 81 s (bands at 112 k-points) to 5.2 min (bands at 659 k-points) on 16 vCPUs, summing to 14 min.", "BoltzTraP2, band interpolation and Boltzmann transport, 3 runs (14 atoms, 12 bands): from 4 s (112 irreducible k-points) to 6 s (659 irreducible k-points) on 4 vCPUs (AMD EPYC), summing to 14 s.", "Together these used 3.9 vCPU-hours."]}}